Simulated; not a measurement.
{"formula": "CuScO2", "space_group": "R-3m", "property": "core-level binding energy in X-ray photoemission", "of": {"line": "O 1s"}, "method": {"name": "HSE06 without the valence electrons' spin–orbit coupling, with a core electron taken out of one atom in a supercell of 64 atoms, and the valence electrons relaxed (ΔSCF)", "program": "dft", "known_error": "In our tests without moments, this calculation in HSE06 missed 25 measured lines of B to Ti by 0.45 eV on average, mostly on the low side."}, "notes": ["The hole leaves the supercell charged. The DFT code adds 0.40 eV for its periodic images, with the electrons' permittivity of 4.9 to 5.8 that it gives in r²SCAN.", "Counted from the valence band's top, an energy tells as much of that top as of the atom's charge, and a spectrum that is counted from the Fermi level would lie higher.", "The energies are the calculation's own, with no measured line to set their scale. In the supercell, the DFT code's search for a lower state of the electrons was off. Satellites, vibrations and surfaces are left out.", "The remaining notes are on the crystal's structure and ground state.", "r²SCAN binds monovalent Cu in oxides too weakly against divalent Cu and the metal, by about 0.1 eV for each Cu atom in our test against measurement. So it makes Cu₂O unstable against CuO and Cu, though the real one is stable.", "r²SCAN puts Cu's and Ag's filled d levels too high, so such a compound's gap is typically 0.8 to 1.5 eV too narrow, and can close."], "structure": {"cell": {"a": 3.216, "c": 17.031}, "sites": [["Cu", "3a", 0, 0, 0], ["Sc", "3b", 0, 0, 0.5], ["O", "6c", 0, 0, 0.107]], "relaxed_in": "r²SCAN", "starting_structure": "a measured one from the Crystallography Open Database"}, "values": {"binding_energy_from_the_valence_band_top_eV": 528.3, "counted_from": "the valence band's top"}, "ground_state": {"method": "r²SCAN", "program": "dft", "energy_above_hull_meV_per_atom": 12, "magnetic_order": "none"}, "notes_on_the_results": {"notes": ["The same calculation in plain r²SCAN gives 529.65 eV. Part of that difference is the core's own, and alike in all of the element's crystals."]}, "run_times": {"this_property": ["HSE06 single point (4 atoms, 144 k-points): 7 s on 16 vCPUs (AMD EPYC).", "r²SCAN DFPT permittivity and Born charges with their ground state (4 atoms, 432 k-points, 576-point k-mesh for the field's response in a reduced basis): 54 s on 4 vCPUs (AMD EPYC).", "pydefect, image-charge correction: 2 s on 4 vCPUs (AMD EPYC).", "HSE06 ΔSCF core-level binding energy from a ground state and a spin-polarised core-hole run (64 atoms, 9 k-points): 19 min on 16 vCPUs (AMD EPYC).", "r²SCAN single point (4 atoms, 144 k-points): 1 s on 4 vCPUs (AMD EPYC).", "r²SCAN ΔSCF core-level binding energy from a ground state and a spin-polarised core-hole run (64 atoms, 9 k-points): 41 s on 16 vCPUs (AMD EPYC).", "Together these used 5.4 vCPU-hours."]}}